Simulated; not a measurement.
{"formula": "Co2Rh5Ir3", "space_group": "C2/m", "property": "Bader charges", "method": {"name": "r²SCAN, with Bader's analysis of the density", "program": "our DFT code", "known_error": "In our tests on over 100 crystals, our DFT code's and VASP's mean charges of an element differed by 0.01 e in the median, and by about 0.3 e at most, in perchlorates, where our DFT code's match a calculation with all the electrons."}, "notes": ["Sites are numbered by element in the order of the structure's list, and are given only where an element's atoms differ by 0.05 e or more.", "A Bader charge is not an oxidation state: in a salt it's usually smaller, and in an alloy it also counts how the atoms share the space.", "Our own script averages the atoms' charges, and gives any maximum of the density on a bond between two like atoms of a non-metal or metalloid to those atoms.", "Electrons between the atoms, as in an electride, count as an atom's unless the density has a maximum there.", "The values leave out spin–orbit coupling.", "The remaining notes are on the crystal's structure and ground state.", "r²SCAN puts the magnetic metals Cr, Fe and Co too low in energy beside many of their compounds, so one that has been made can seem unstable, most of all where that element is among its competing phases.", "r²SCAN can give a metal moments that are too large, or that the real one lacks, and can choose the wrong order."], "values": {"mean_charges_e": {"Co": 0.47, "Rh": -0.07, "Ir": -0.2}, "charges_of_unlike_sites_e": {"Rh1": -0.15, "Rh2": 0.02, "Rh3": -0.11, "Ir1": -0.12, "Ir2": -0.24}, "mean_basin_volumes_Å3": {"Co": 10.1, "Rh": 13.8, "Ir": 15.0}}, "structure": {"cell": {"a": 8.83, "b": 2.679, "c": 11.593, "beta": 101.62}, "sites": [["Co", "4i", 0.4006, 0, 0.8016], ["Rh", "2a", 0, 0, 0], ["Rh", "4i", 0.1979, 0, 0.3944], ["Rh", "4i", 0.2989, 0, 0.1011], ["Ir", "2d", 0, 0.5, 0.5], ["Ir", "4i", 0.0989, 0, 0.7035]], "relaxed_in": "r²SCAN", "starting_structure": "a calculated one from the Alexandria database"}, "ground_state": {"method": "r²SCAN", "program": "our DFT code", "energy_above_hull_meV_per_atom": 45, "magnetic_order": "antiferromagnetic"}, "run_times": {"this_property": ["Our DFT code, r²SCAN single point with Bader charges (10 atoms, 720 k-points, spin-polarised): 5.3 min on 16 vCPUs (Intel Xeon)."]}}